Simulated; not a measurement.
{"material": "amorphous SiO₂/largely crystalline HfO₂ with an oxide layer of 50% C and 50% Ca", "family": "dipole layers between amorphous silica and largely crystalline hafnia", "design": {"dopant": "C", "codopant": "Ca", "share": 50}, "added_cations_1e14_per_cm2": {"C": 3.63, "Ca": 3.63}, "method": "Learned potentials made this structure. NEP89 quenched the two films, and PET-MAD relaxed them, and then, with every mass set to 25 u, melted the middle of the stack at 5000 K, held it at 3200 K for 4.5 ps, cooled it to 1400 K in 9 ps and then to 100 K, and relaxed it. r²SCAN at 500 eV (PAW, Γ point, dipole correction) then relaxed it for up to 12 steps, towards 0.12 eV/Å. Atoms tagged 0 stayed where the potentials put them, and those tagged 2 moved as one body. The undoped stacks' and crystalline oxides' values were calculated beforehand in the DFT code, with the same PAW files. A threshold shift is the vacuum step of a blank, which is the same stack with a layer of HfO₂, less this stack's. In trials with C alone, no chain of bonds joined the silica to the hafnia in 12 of 16 cells. The shift of such a cell is that of two separate faces with the oxide between them, and not of a bonded gate stack. About half of the carbon was free CO₂.", "check_against_measurements": "This method missed its check: for six elements, differences between mean shifts were 0.32 V off, where 0.25 was allowed and predicting no change gives 0.44. That supports a large change's direction, and not its size. The other quantities are unchecked. No measured shift was compared for C. No measured shift was compared for Ca.", "limits": "There is no silicon channel, gate metal or fixed charge, and the layer was put at the interface by hand. The potentials have no explicit long-range electrostatics. PET-MAD's energies favour large dipoles more than r²SCAN's do, so it probably exaggerates differences between layers. The slab's free faces can set its gap. The melt's height is fixed by an assumed volume for each oxide, which the added thickness mostly repeats.", "note": "This is one small glass. Its step scatters from glass to glass by 0.6 to 1.2 V, depending on the layer, so only the mean of many is a prediction. A state's shares are as the DFT code divides it among the atoms, and another division would give other shares.", "zero_of_the_shifts": "The blank only adds HfO₂ to HfO₂, which should shift nothing, yet its vacuum step lies 0.26 ± 0.05 V from that of the stack with no layer, for an unknown cause. So the zero of these shifts is unsure by about that much, and those from the blank were mostly more negative than the measured ones.", "threshold_shift_of_all_cells_V": {"mean": -0.777, "standard_error": 0.092, "cells": 124, "mean_from_the_stack_with_no_layer": -0.517}, "r2SCAN": {"vacuum_step_hafnia_less_silica_eV": -1.26, "slab_gap_eV": 4.432, "highest_filled_state_shares": {"O": 0.95, "Si": 0.04, "Hf": 0.0, "C": 0.0, "Ca": 0.01}, "lowest_empty_state_shares": {"O": 0.41, "Si": 0.0, "Hf": 0.59, "C": 0.0, "Ca": 0.0}, "threshold_shift_V": -0.684, "largest_force_left_eV_per_angstrom": 0.364, "dopants": {"C": {"effective_coordination_number": 2.67, "oxygen_bond_angstrom": 1.249, "share_of_its_oxygens_on_Si": 0.18, "share_of_its_oxygens_on_Hf": 0.36}, "Ca": {"effective_coordination_number": 5.63, "oxygen_bond_angstrom": 2.378, "share_of_its_oxygens_on_Si": 0.4, "share_of_its_oxygens_on_Hf": 0.5}}, "Si_O_Si_bridges": 43, "oxygens_on_one_Si": 10, "O_O_bonds": 0}, "structure_from_the_learned_potentials": {"cell_angstrom": [10.5, 10.5, 29.0], "elements": "O O O O O Si Si O Si Si Si Si O O O O O O Si O O O Si O Si Si O Si Si O O O O O O Si O O O O Si O O O O Si Si Si O O O Si Si Si O O O O O O O Si O O O Si O O Si Si O O Hf Hf O Hf Hf O Hf O O O O O Hf O O O O Hf O O Hf Hf Hf Hf Hf O Hf O O Hf Hf O O O O O O O O Hf O O Hf O Hf O O O O O Hf O O Hf O O O O O Hf O O O O Hf O Hf O O O Hf O O C O O O C O O C O O Ca O O C Ca O O Ca Ca", "tags": "11100010101011010011110001001100010111001110101101010011110111000111000021212112221112111112212111112221211122222222222121111112212221112112122211111111111111111111", "positions_angstrom": [[7.392, 0.703, 9.622], [1.483, 7.486, 9.962], [10.216, 8.309, 12.558], [3.056, 2.138, 5.15], [9.836, 2.84, 7.443], [6.588, 8.017, 8.4], [9.0, 7.492, 13.294], [6.633, 6.939, 7.196], [2.835, 8.245, 9.344], [5.746, 5.693, 6.708], [8.036, 3.617, 11.741], [9.728, 3.36, 5.889], [9.345, 9.541, 10.272], [1.06, 1.162, 14.193], [7.892, 8.933, 8.245], [2.652, 5.864, 16.622], [4.562, 0.267, 6.318], [6.863, 2.815, 7.383], [7.895, 6.539, 10.777], [8.523, 10.338, 12.717], [6.988, 2.396, 11.695], [6.77, 7.216, 9.81], [1.737, 2.535, 5.984], [1.404, 1.349, 7.06], [3.181, 6.99, 6.563], [0.491, 6.156, 9.884], [0.522, 5.616, 8.392], [4.098, 9.515, 7.184], [9.7, 9.767, 11.843], [1.398, 2.596, 11.948], [2.936, 9.624, 8.336], [5.341, 8.984, 8.073], [10.031, 4.957, 6.014], [0.555, 0.124, 11.817], [1.696, 6.51, 6.162], [0.502, 3.167, 10.731], [3.61, 8.81, 10.734], [4.622, 9.314, 13.355], [3.284, 7.019, 8.198], [5.412, 4.876, 8.069], [1.509, 1.124, 12.656], [0.601, 2.096, 9.481], [9.418, 3.16, 11.104], [1.871, 3.975, 6.752], [4.37, 7.457, 15.238], [6.883, 3.196, 5.788], [4.088, 9.072, 15.004], [4.163, 6.447, 16.481], [3.531, 8.483, 6.061], [5.369, 5.341, 16.564], [0.426, 2.668, 5.028], [4.101, 9.939, 11.884], [5.512, 3.273, 8.183], [0.095, 1.511, 8.016], [9.447, 6.556, 10.27], [7.783, 7.348, 12.197], [5.251, 9.839, 15.925], [0.914, 4.766, 10.659], [6.562, 4.777, 5.659], [5.349, 0.316, 11.243], [8.238, 3.925, 13.381], [8.511, 10.171, 9.051], [9.449, 0.382, 7.918], [4.343, 6.039, 5.983], [8.344, 2.953, 5.181], [6.294, 1.45, 10.551], [5.514, 2.572, 9.644], [2.989, 0.524, 12.303], [0.892, 5.282, 6.854], [4.426, 1.811, 5.941], [4.299, 2.592, 7.364], [5.72, 2.302, 5.093], [7.391, 1.789, 23.542], [0.358, 2.813, 19.814], [2.138, 0.646, 23.961], [0.398, 8.041, 19.794], [3.89, 1.796, 23.541], [5.699, 9.441, 20.27], [9.117, 0.223, 18.527], [2.135, 5.899, 23.969], [0.388, 3.049, 21.963], [9.138, 8.339, 23.911], [5.62, 6.906, 20.141], [8.206, 5.192, 15.184], [3.866, 2.948, 19.913], [5.643, 0.646, 23.965], [3.849, 4.402, 18.567], [0.233, 6.631, 18.268], [2.882, 1.587, 17.28], [7.269, 2.69, 19.73], [9.076, 1.668, 20.006], [0.386, 5.575, 22.155], [3.886, 7.049, 23.539], [2.038, 0.176, 18.642], [9.139, 9.707, 22.432], [5.727, 5.495, 18.65], [7.358, 8.121, 19.824], [5.704, 4.121, 20.319], [9.101, 5.513, 18.753], [9.168, 4.19, 20.279], [9.136, 5.897, 23.972], [0.388, 1.792, 23.542], [5.64, 9.71, 22.436], [5.371, 1.676, 19.454], [5.638, 5.902, 23.968], [2.114, 9.449, 20.295], [7.367, 9.427, 18.208], [1.994, 4.208, 20.299], [7.391, 0.324, 22.144], [5.638, 3.088, 23.916], [9.139, 3.084, 23.924], [2.137, 9.713, 22.433], [2.135, 8.34, 23.905], [0.387, 8.301, 21.952], [7.389, 7.046, 23.541], [0.387, 0.328, 22.146], [9.138, 4.456, 22.45], [7.398, 3.047, 21.963], [5.634, 8.342, 23.911], [0.418, 9.418, 18.273], [3.889, 8.301, 21.953], [8.682, 8.201, 14.659], [1.979, 5.437, 18.471], [2.272, 6.995, 19.745], [2.222, 1.686, 19.965], [5.73, 0.15, 17.867], [9.145, 6.936, 20.188], [7.393, 8.296, 21.955], [3.887, 5.574, 22.156], [3.897, 9.807, 18.414], [3.892, 0.327, 22.149], [5.638, 4.462, 22.446], [2.14, 3.087, 23.916], [7.442, 1.406, 18.105], [7.37, 4.122, 18.282], [0.369, 4.114, 18.21], [0.386, 7.048, 23.538], [7.452, 6.642, 18.357], [4.023, 8.225, 19.787], [9.137, 0.641, 23.962], [9.134, 9.462, 20.203], [7.39, 5.573, 22.155], [2.135, 4.46, 22.445], [3.89, 3.049, 21.959], [7.477, 4.978, 11.054], [8.604, 5.013, 14.047], [3.63, 5.059, 12.493], [5.021, 1.952, 16.726], [5.378, 4.165, 13.724], [3.767, 2.171, 16.481], [0.363, 1.424, 18.242], [7.495, 1.286, 15.309], [8.658, 1.435, 15.806], [9.325, 0.372, 16.24], [2.566, 9.419, 15.264], [7.053, 9.787, 14.248], [9.424, 5.836, 13.411], [4.426, 7.141, 17.982], [4.497, 4.609, 13.121], [0.365, 9.544, 14.922], [3.341, 2.915, 15.59], [9.155, 2.594, 15.941], [6.721, 3.505, 15.96], [0.975, 2.458, 16.068]]}, "structure_after_r2SCAN": {"cell_angstrom": [10.5, 10.5, 29.0], "elements": "O O O O O Si Si O Si Si Si Si O O O O O O Si O O O Si O Si Si O Si Si O O O O O O Si O O O O Si O O O O Si Si Si O O O Si Si Si O O O O O O O Si O O O Si O O Si Si O O Hf Hf O Hf Hf O Hf O O O O O Hf O O O O Hf O O Hf Hf Hf Hf Hf O Hf O O Hf Hf O O O O O O O O Hf O O Hf O Hf O O O O O Hf O O Hf O O O O O Hf O O O O Hf O Hf O O O Hf O O C O O O C O O C O O Ca O O C Ca O O Ca Ca", "tags": "11100010101011010011110001001100010111001110101101010011110111000111000021212112221112111112212111112221211122222222222121111112212221112112122211111111111111111111", "positions_angstrom": [[7.528, 0.749, 9.619], [1.466, 7.487, 9.928], [10.437, 8.057, 12.323], [3.056, 2.138, 5.15], [9.836, 2.84, 7.443], [6.588, 8.017, 8.4], [9.265, 7.261, 13.135], [6.633, 6.939, 7.196], [2.816, 8.224, 9.299], [5.746, 5.693, 6.708], [8.007, 3.62, 11.696], [9.728, 3.36, 5.889], [9.401, 9.395, 10.17], [1.13, 0.856, 13.938], [7.892, 8.933, 8.245], [2.502, 5.338, 15.593], [4.562, 0.267, 6.318], [6.863, 2.815, 7.383], [7.897, 6.472, 10.712], [8.813, 10.049, 12.692], [7.026, 2.352, 11.678], [6.766, 7.23, 9.822], [1.737, 2.535, 5.984], [1.404, 1.349, 7.06], [3.181, 6.99, 6.563], [0.496, 6.148, 9.876], [0.522, 5.616, 8.392], [4.098, 9.515, 7.184], [9.912, 9.553, 11.693], [1.404, 2.523, 11.907], [2.936, 9.624, 8.336], [5.341, 8.984, 8.073], [10.031, 4.957, 6.014], [0.746, -0.067, 11.517], [1.696, 6.51, 6.162], [0.5, 3.169, 10.739], [3.662, 8.726, 10.623], [4.652, 9.264, 13.072], [3.284, 7.019, 8.198], [5.412, 4.876, 8.069], [1.6, 0.972, 12.426], [0.559, 2.112, 9.482], [9.449, 3.183, 11.226], [1.871, 3.975, 6.752], [4.141, 7.217, 14.475], [6.883, 3.196, 5.788], [4.114, 8.868, 14.619], [3.958, 6.054, 15.571], [3.531, 8.483, 6.061], [5.273, 5.088, 15.636], [0.426, 2.668, 5.028], [4.176, 9.913, 11.66], [5.512, 3.273, 8.183], [0.095, 1.511, 8.016], [9.43, 6.503, 10.187], [7.911, 7.156, 12.2], [5.391, 9.369, 15.521], [0.914, 4.761, 10.657], [6.562, 4.777, 5.659], [5.439, 0.234, 11.022], [8.057, 4.071, 13.335], [8.554, 10.142, 9.04], [9.449, 0.382, 7.918], [4.343, 6.039, 5.983], [8.344, 2.953, 5.181], [6.363, 1.441, 10.493], [5.553, 2.578, 9.638], [3.114, 0.56, 12.019], [0.892, 5.282, 6.854], [4.426, 1.811, 5.941], [4.299, 2.592, 7.364], [5.72, 2.302, 5.093], [7.324, 1.543, 22.566], [0.309, 2.565, 18.864], [2.072, 0.399, 22.986], [0.316, 7.793, 18.826], [3.824, 1.55, 22.566], [5.69, 9.216, 19.24], [9.094, 0.0, 17.651], [2.069, 5.653, 22.994], [0.321, 2.803, 20.987], [9.072, 8.093, 22.935], [5.538, 6.697, 19.151], [8.716, 4.946, 15.222], [3.754, 2.613, 18.912], [5.576, 0.399, 22.989], [3.807, 4.14, 17.648], [0.237, 6.393, 17.293], [3.035, 1.671, 16.844], [7.254, 2.497, 18.846], [9.081, 1.43, 19.124], [0.319, 5.328, 21.179], [3.819, 6.803, 22.564], [1.994, -0.074, 17.693], [9.072, 9.461, 21.457], [5.64, 5.221, 17.738], [7.347, 7.806, 18.86], [5.642, 3.903, 19.372], [9.052, 5.255, 17.627], [9.081, 3.963, 19.235], [9.069, 5.651, 22.997], [0.321, 1.546, 22.567], [5.573, 9.464, 21.461], [5.378, 1.429, 18.753], [5.571, 5.655, 22.993], [1.978, 9.193, 19.328], [7.452, 9.136, 17.319], [1.942, 3.952, 19.328], [7.324, 0.078, 21.169], [5.571, 2.841, 22.941], [9.072, 2.838, 22.949], [2.071, 9.467, 21.457], [2.068, 8.094, 22.93], [0.321, 8.054, 20.977], [7.322, 6.8, 22.566], [0.321, 0.081, 21.171], [9.071, 4.21, 21.474], [7.331, 2.801, 20.988], [5.568, 8.095, 22.936], [0.365, 9.168, 17.258], [3.822, 8.055, 20.978], [9.03, 7.851, 14.566], [1.967, 5.22, 17.588], [2.158, 6.731, 18.938], [2.089, 1.381, 19.133], [5.754, -0.166, 17.359], [9.092, 6.653, 19.133], [7.326, 8.05, 20.979], [3.82, 5.327, 21.181], [3.816, 9.564, 17.631], [3.825, 0.081, 21.173], [5.572, 4.215, 21.471], [2.073, 2.84, 22.941], [7.399, 1.138, 17.313], [7.239, 3.844, 17.326], [0.372, 3.88, 17.254], [0.32, 6.802, 22.563], [7.35, 6.367, 17.375], [3.884, 7.932, 18.86], [9.07, 0.394, 22.987], [9.131, 9.192, 19.283], [7.323, 5.327, 21.18], [2.069, 4.214, 21.47], [3.823, 2.803, 20.984], [7.453, 4.907, 10.887], [8.846, 4.893, 14.011], [3.521, 5.202, 11.84], [5.083, 1.572, 15.99], [5.214, 4.06, 12.946], [3.861, 1.919, 15.812], [0.343, 1.195, 17.268], [7.434, 1.202, 14.454], [8.603, 1.228, 14.961], [9.058, 0.075, 15.456], [2.682, 9.364, 15.141], [7.33, 9.377, 14.215], [9.682, 5.605, 13.289], [4.041, 6.718, 17.109], [4.36, 4.63, 12.394], [0.441, 9.302, 14.772], [3.424, 2.503, 14.819], [9.264, 2.292, 15.066], [6.592, 3.222, 15.141], [1.053, 2.575, 15.358]]}, "run_times": ["melt and quench of 2 cells with the learned potential PET-MAD, 64 runs (164 atoms): 2,156 to 4,932 s each on 4 vCPUs (AMD EPYC, Intel Xeon).", "r²SCAN relaxation, 125 runs (164 atoms): 141 to 1,114 s each on 16 vCPUs (AMD EPYC, Intel Xeon).", "HSE06 single point, 4 runs (164 atoms): 451 to 696 s each on 16 vCPUs (AMD EPYC)."]}